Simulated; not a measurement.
{"formula": "Cu3MnGa2Se6", "space_group": "Fdd2", "property": "relaxed structure and formation energy", "method": {"name": "r²SCAN", "program": "dft", "known_error": "On magnetic metals in our tests, it missed measured formation enthalpies by 0.08 eV per atom and volumes by 2% on average. Its competing phases and elements may have used any of our builds. Put on one zero, their energies agreed within 0.13 meV per atom in nine of ten, but about one magnetic run in fifty ended in another state."}, "notes": ["A learned potential took the relaxation's first steps, and DFT finished it. No distortion of lower symmetry was looked for, except any that an order of spins or orbitals brings, so the crystal may be unstable against one.", "The hull is built from a list of measured and predicted phases of these elements, in the same method. Most of those were relaxed by a learned potential and then loosely by DFT, which in a few left the potential's cell as it was.", "In our tests the cohesive energies of 22 transition metals missed by 0.4 eV per atom on average, and a compound carries its elements' errors in proportion.", "The states at the Fermi level are averaged over about 0.1 eV.", "A label such as Cu1 counts that element's sites, in the structure's order.", "Our list of phases has no other structure of this formula, so none was compared.", "The relaxed crystal is itself among the listed phases, one from the Materials Project.", "Without a U, r²SCAN can turn an insulating sulfide or selenide with moments into a metal, as r²SCAN did GaV₄S₈ in our tests, though most such metals had no gap in HSE06 either.", "r²SCAN can give a metal moments that are too large, or that the real one lacks, and can choose the wrong order."], "structure": {"cell": {"a": 7.912, "b": 23.808, "c": 11.204}, "sites": [["Cu", "8a", 0, 0, 0], ["Cu", "16b", 0.0024, 0.168, 0.4978], ["Mn", "8a", 0, 0, 0.4983], ["Ga", "16b", 0.0054, 0.3343, 0.4984], ["Se", "16b", 0.0008, 0.0821, 0.8719], ["Se", "16b", 0.0037, 0.4136, 0.8732], ["Se", "16b", 0.0064, 0.2506, 0.3766]], "relaxed_in": "r²SCAN", "before_relaxation": {"source": "a calculated one from the Materials Project", "space_group": "Fdd2", "cell": {"a": 7.905, "b": 23.793, "c": 11.217}, "sites": [["Cu", "8a", 0, 0, 0], ["Cu", "16b", 0.0022, 0.1679, 0.4974], ["Mn", "8a", 0, 0, 0.498], ["Ga", "16b", 0.0051, 0.3344, 0.4981], ["Se", "16b", 0.0011, 0.082, 0.8717], ["Se", "16b", 0.0037, 0.4136, 0.8727], ["Se", "16b", 0.0063, 0.2506, 0.3765]]}}, "values": {"formation_energy_eV_per_atom": -0.575, "energy_above_hull_meV_per_atom": 5, "cohesive_energy_eV_per_atom": 3.55, "band_gap_eV": 0.0, "states_at_fermi_level_per_eV_per_atom": 0.25, "unenhanced_sommerfeld_coefficient_mJ_per_K2_per_mol_of_atoms": 0.59, "density_g_per_cm3": 5.41, "volume_Å3_per_atom": 21.98, "magnetic_order": "ferromagnetic", "kind_of_order_is_decided_in_this_method": true, "net_moment_μB_per_formula_unit": 4.0, "dimensions_of_bonding": 3, "is_polar": true, "nearest_neighbours_Å": {"Cu–Se": 2.39, "Ga–Se": 2.41, "Mn–Se": 2.49}, "neighbours": {"Cu1 and Cu2": "4 Se at 2.39 to 2.43 Å [CuSe₄ tetrahedron]", "Mn": "4 Se at 2.49 Å [MnSe₄ tetrahedron]", "Ga": "4 Se (2 at 2.41, 1 at 2.44 and 1 at 2.45 Å) [GaSe₄ tetrahedron]", "Se1": "2 Cu at 2.42 and 2.43 Å and 2 Ga at 2.44 and 2.45 Å", "Se2 and Se3": "2 Cu at 2.39 Å, 1 Ga at 2.41 Å and 1 Mn at 2.49 Å"}, "shortest_distances_of_other_pairs_Å": {"Cu–Ga": 3.89, "Cu–Cu": 3.92, "Ga–Ga": 3.94, "Cu–Mn": 3.94, "Mn–Ga": 3.95}, "lowest_mixture_of_other_formulas": [{"formula": "Cu2GaSe3", "space_group": "Cc", "share_of_atoms": 0.5, "formation_energy_eV_per_atom": -0.463, "structure_is_from": "OQMD"}, {"formula": "CuGaSe2", "space_group": "I-42d", "share_of_atoms": 0.333, "formation_energy_eV_per_atom": -0.575, "structure_is_from": "the Materials Project"}, {"formula": "MnSe", "space_group": "F-43m", "share_of_atoms": 0.167, "formation_energy_eV_per_atom": -0.94, "structure_is_from": "the Materials Project"}], "energy_above_that_mixture_meV_per_atom": 5}, "notes_on_the_results": {"notes": ["Through its 4 Se, Cu1 shares corners with 4 Cu (Cu–Se–Cu 110°), 2 Mn and 6 Ga. Through its 4 Se, Cu2 shares corners with 4 Cu (Cu–Se–Cu 110 to 113°), 3 Mn and 5 Ga. Through its 4 Se, Mn shares corners with 8 Cu and 4 Ga. Through its 4 Se, Ga shares corners with 8 Cu, 2 Mn and 2 Ga (Ga–Se–Ga 107°).", "The formation energy is relative to fcc Cu, antiferromagnetic δ-Mn (lower in r²SCAN than its usual form), α-Ga and trigonal Se.", "The MnSe in the mixture lies 40 meV per atom below its usual form, which is in space group Fm-3m (COD 1541251).", "Its Fermi level lies about 0.6 eV below a gap of about 0.6 eV, with 2 holes between them for every 24 atoms."]}, "run_times": {"relaxation_and_ground_state": ["The learned potential PET-OMat, first guess at the structure, which DFT may not use (24 atoms): 11 s on 4 vCPUs (AMD EPYC).", "r²SCAN single point (24 atoms, 25 k-points, spin-polarised): 67 s on 4 vCPUs (Intel Xeon).", "r²SCAN single point, 9 runs (spin-polarised): from 34 s (24 atoms, 96 k-points, light settings) to 10 min (48 atoms, 112 k-points) on 16 vCPUs, summing to 26 min.", "r²SCAN relaxation, 2 runs (spin-polarised): 2.6 min (24 atoms, 96 k-points, 5 steps) and 3.8 min (48 atoms, 48 k-points, 4 steps) on 16 vCPUs (Intel Xeon).", "r²SCAN single point with band energies, 2 runs (24 atoms, 189 k-points, spin-polarised): 95 s (bands at 4 k-points) and 4.2 min (bands at 77 k-points) on 16 vCPUs (Intel Xeon).", "Together these used 10 vCPU-hours."]}}